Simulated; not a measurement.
{"title": "Dissociative adsorption, on bare Ru(0001): Pt(MeCp)Me₃ dissociates at its bond to Me", "sort": "dissociative adsorption", "process": "Steps of this sort occur in chemical vapour and atomic layer deposition. These molecules and this surface are one of many combinations that were calculated for comparison, and need not be a working process.", "equation": "Pt(MeCp)Me₃ → Pt(MeCp)Me₂* + Me*", "notation": "A star marks what is bound to the surface. MeCp is methylcyclopentadienyl and Me is methyl.", "surface": "bare Ru(0001)", "molecules": ["Pt(MeCp)Me₃, trimethyl(methylcyclopentadienyl)platinum"], "series": [{"series": "on several surfaces: Pt(MeCp)Me₃ dissociates at its bond to Me", "what_changes": "the surface", "here": "bare Ru(0001)"}], "method": {"slab": "The slab was cut from the bulk crystal, with 4 atomic layers. The lowest 2 are held at the bulk's places. The cell has r²SCAN+rVV10's own lattice constants. For this record DFT relaxed all but the 32 held atoms of the slab's 64 (Ru₆₄), in a periodic cell of 10.79 by 10.79 Å at 120° (1.01 nm²) that is 25 Å high.", "dft": "Plane-wave PAW DFT in our DFT code, with a cutoff of 570 eV (around which the plane waves fade out), a 3×3 mesh of k-points shifted from Γ by 0.5 and 0.5 of a step, Gaussian smearing of 0.2 eV and a dipole correction. Each gas is one molecule in a box, at the same cutoff. Structures were converged on r²SCAN+rVV10's own forces, to 0.03 eV/Å unless a doubt says otherwise, by our optimiser, in which a learned potential only chooses the next point. Each energy is then a single point with a search for lower electronic states, magnetic ones included. The values in rev-vdW-DF2 and RPBE are such single points on r²SCAN+rVV10's structures, and not those methods' own minima or saddles. RPBE has no dispersion term, so can put a state that dispersion binds, as it does a large adsorbed molecule, far too high.", "search": "Paths were searched with the potential PET-MAD (PET-MAD-S 1.6, learned from r²SCAN without spin), with D3(BJ) added. From 8 choices of reacting atoms it relaxed 224 poses with the bonds half made, tried to climb from 44 of them to saddles, and drove the bonds from 20 other starts, and found 11 paths, repeats included. The choices were of these sorts: over one Ru atom; with the molecule's Pt brought to a Ru atom bonded to nine Ru, and its C to a Ru atom bonded to nine Ru; with only the ligand brought to a Ru atom bonded to nine Ru. A second learned potential made 191 further searches for saddles and relaxed 200 poses of the adsorbed gas. The path that is given began as the second potential's proposal. 5 of the lowest paths were then tried in DFT. The record gives one that runs downhill from the gas if there is one, and otherwise the lowest, preferring those without side reactions. Each saddle has a negative curvature in DFT, and was followed down on both sides. A lower path, or another reaction altogether, may exist. Any barrier between the gas and the path's start wasn't searched for in DFT.", "zero_point_terms": "They are harmonic, from the vibrations of 6 atoms at and around the reacting bonds, with all the others held. Each is for r²SCAN+rVV10's own states, and needn't suit a method whose value is between others. None is given for a value whose free molecule isn't wholly among those atoms.", "warnings": "The optimiser's points go through the program's interface for dynamics, which can warn of a trajectory's energy whenever the search jumps to an unrelated structure. A real change of electronic state at a given structure shows against its single point, and is then listed as a doubt."}, "known_errors": ["This sort of step missed our check against measurements. Against 10 barriers from the gas to the dissociation of H₂, CH₄ and NH₃ on elemental metals, derived from experiments, r²SCAN+rVV10 was off by 0.34 eV on average (55% of their mean size), and too low in 9. Of 24 differences over 0.3 eV between those cases, r²SCAN+rVV10 had the right sign in 24, and was off by 0.26 eV (35%) on average. Most of the references are for a rigid face, where ours relaxes. That of H₂ on Ru is on the way in from the gas, where ours is a later saddle. No precursor was checked.", "In 97 random steps of this kind, searched with one potential, a second search with twice the tries found a path more than 0.1 eV lower, or one with no barrier, in 16, where barriers averaged 0.9 eV. Three slower ones hadn't ended, and neither search can find a mechanism that wasn't among its routes.", "On our structures, mostly of non-metals, VASP's single points repeated 133 of r²SCAN+rVV10's barriers to 0.008 eV on average (1% of their mean size), and 159 reaction energies to 0.012 eV (1%). A finer k-mesh moved such values by under 0.01 eV on average (under 1%), and by 0.17 eV at most.", "Energies are electronic ones, extrapolated to no smearing, with no zero-point, thermal or entropy terms and no spin–orbit coupling. They hold for this slab and coverage, and the slab's size wasn't varied for this case."], "doubts": ["Some of these results are doubtful; see the notes after them."], "reacting_bonds": {"site_and_mechanism": "with only the ligand brought to a Ru atom bonded to nine Ru", "bonds_to_break": ["Pt65–C79"], "pairs_that_the_search_drew_together": ["C79–Ru55"]}, "outcome": "One saddle was found on the path.", "values": [{"quantity": "barrier", "definition": "The energy of the saddle less that of the adsorbed complex. The path itself starts 0.55 eV above the latter, and no barrier between those two was calculated.", "eV": {"r²SCAN+rVV10": 0.9, "rev-vdW-DF2": 0.81, "RPBE": 0.43}, "agreement": "The slab's 2 methods with dispersion span 0.09 eV, or 10% of r²SCAN+rVV10's value.", "zero_point_term_to_add_eV": {"r²SCAN+rVV10": -0.11}}, {"quantity": "saddle's energy from the gas", "definition": "The energy of the saddle less that of the reactants apart. It's negative where the saddle lies below the gas's level.", "eV": {"r²SCAN+rVV10": -0.87, "rev-vdW-DF2": -0.57, "RPBE": 1.05}, "agreement": "The slab's 2 methods with dispersion agree on the sign, and span 0.30 eV, or 34% of r²SCAN+rVV10's value. RPBE, without dispersion, has the opposite sign to r²SCAN+rVV10."}, {"quantity": "reverse barrier", "definition": "The energy of the saddle less that of the path's end.", "eV": {"r²SCAN+rVV10": 0.33, "rev-vdW-DF2": 0.25, "RPBE": 0.37}, "agreement": "The slab's 2 methods with dispersion span 0.08 eV, or 24% of r²SCAN+rVV10's value.", "zero_point_term_to_add_eV": {"r²SCAN+rVV10": -0.01}}, {"quantity": "largest rise", "definition": "Each method's own largest rise from one state to a later one, between the reactants and the products, among the states that it calculated. In r²SCAN+rVV10 it's from the adsorbed complex to the saddle.", "eV": {"r²SCAN+rVV10": 0.9, "rev-vdW-DF2": 0.81, "RPBE": 1.05}, "agreement": "The slab's 2 methods with dispersion span 0.09 eV, or 10% of r²SCAN+rVV10's value.", "zero_point_term_to_add_eV": {"r²SCAN+rVV10": -0.11}}, {"quantity": "adsorption energy", "definition": "The energy of the adsorbed complex less that of the reactants apart. It's negative where the gas binds, before it reacts. Only places near the reacting sites were searched.", "eV": {"r²SCAN+rVV10": -1.77, "rev-vdW-DF2": -1.39, "RPBE": 0.62}, "agreement": "The slab's 2 methods with dispersion agree on the sign, and span 0.38 eV, or 21% of r²SCAN+rVV10's value. RPBE, without dispersion, has the opposite sign to r²SCAN+rVV10."}, {"quantity": "reaction energy", "definition": "The energy of the path's end less that of the reactants apart. It's negative where the step releases energy. The product is the minimum in which this path ends, and may not be the lowest.", "eV": {"r²SCAN+rVV10": -1.2, "rev-vdW-DF2": -0.82, "RPBE": 0.67}, "agreement": "The slab's 2 methods with dispersion agree on the sign, and span 0.38 eV, or 32% of r²SCAN+rVV10's value. RPBE, without dispersion, has the opposite sign to r²SCAN+rVV10."}, {"quantity": "reaction energy to the lowest product found", "definition": "The same equation's energy, to the lowest product of a separate search over sites and conformers, which a learned potential proposed and DFT relaxed. No path to that product was calculated. Its route or site, before it relaxed: over one Ru atom. In it Pt65 is bonded to C87, C79, C71, C66, Ru60, Ru59 and Ru55; C83 is bonded to H84, H86, H85, Ru51, Ru50 and Ru55.", "eV": null, "withheld_because": ["In that product the ring has also largely passed from Pt to the face, so it isn't the equation's."]}], "notes": ["No rate is given, since the barrier or the vibrations that were calculated don't support one."], "states": {"about": "All of these are r²SCAN+rVV10's, unless a key names another method. An atom's number is its place in the cell, and a bonded neighbour is any atom within about 1.3 times the sum of the covalent radii, which at a saddle can be a mere contact. Energies count from the surface before the step, with any arriving gas far away. An imaginary wavenumber is from DFT's curvature along a direction that the optimiser's model gave, so its size is a lower limit. Stiff vibrations are the harmonic ones above 1300 cm⁻¹, of the atoms around the reacting bonds alone. Atoms' moments are Hirshfeld's. Where a molecule has no bound empty level, its LUMO is a state of its box. A d band's centre is taken from 10 eV below the Fermi level to 5 eV above. The dipole is the whole cell's, and is positive where its positive end is on top.", "in_order": [{"state": "the surface before the step", "is": "a minimum", "bonded_neighbours_Å": {"Ru55": "9 Ru at 2.57 to 2.70"}, "bader_charges_e": {"Ru55": -0.06}, "work_function_eV": 5.15, "d_band_centres_from_the_fermi_level_eV": {"Ru55": -1.65}, "dipole_e_Å": 0.02}, {"state": "the arriving gas", "is": "a molecule of PtC₉H₁₆", "lengths_Å": {"Pt65–C79": 2.06}, "stiff_vibrations_per_cm": [1455, 1467, 3013, 3096, 3114], "bonded_neighbours_Å": {"Pt65": "8 C at 2.06 to 2.35", "C79": "H81 1.09, H82 1.09, H80 1.09, Pt65 2.06"}, "bader_charges_e": {"Pt65": 0.55, "C79": -0.07}, "homo_lumo_gap_eV": {"r²SCAN+rVV10": 4.37}}, {"state": "the adsorbed complex", "is": "a minimum off the path, the lowest that was found with the gas whole, which may lie at another site", "energy_eV": -1.77, "lengths_Å": {"Pt65–C79": 2.04, "C70–Ru54": 2.25, "C66–Ru50": 2.28}, "stiff_vibrations_per_cm": [1447, 1467, 3004, 3099, 3118], "bonded_neighbours_Å": {"Ru50": "C66 2.28, 9 Ru at 2.58 to 2.74", "Ru54": "C70 2.25, C71 2.28, 9 Ru at 2.65 to 2.73", "Pt65": "8 C at 2.04 to 2.48", "C66": "H72 1.08, C67 1.46, C71 1.48, Ru50 2.28, Pt65 2.43", "C70": "H77 1.08, C71 1.47, C69 1.48, Ru54 2.25, Pt65 2.40", "C79": "H81 1.09, H82 1.09, H80 1.09, Pt65 2.04"}, "bader_charges_e": {"Ru50": 0.07, "Ru54": 0.06, "Pt65": 0.55, "C66": -0.23, "C70": -0.2, "C79": -0.07, "sum over the atoms from the gas": -0.09}, "work_function_eV": 3.36, "dipole_e_Å": 1.0, "other_bonds_since_the_reactants": "Ru50–C66, Ru51–H73, Ru54–C70, Ru54–C71 and Ru55–C69 formed"}, {"state": "the path's start", "is": "a minimum", "energy_eV": -1.23, "lengths_Å": {"Pt65–C79": 2.06, "C79–Ru55": 2.76}, "other_bonds_since_the_reactants": "Ru55–H82 formed"}, {"state": "the saddle", "is": "a saddle", "energy_eV": -0.87, "lengths_Å": {"Pt65–C79": 2.51, "C79–Ru55": 2.26}, "imaginary_wavenumber_per_cm": 68, "stiff_vibrations_per_cm": [1322, 2375, 2652, 2911], "bonded_neighbours_Å": {"Ru55": "H82 1.93, C79 2.26, 9 Ru at 2.58 to 2.74", "Pt65": "8 C at 2.06 to 2.51", "C79": "H80 1.11, H81 1.13, H82 1.15, Ru55 2.26, Ru50 2.28, Ru51 2.42, Pt65 2.51"}, "bader_charges_e": {"Ru55": 0.04, "Pt65": 0.49, "C79": -0.4, "sum over the atoms from the gas": -0.09}, "work_function_eV": 3.41, "dipole_e_Å": 0.98, "other_bonds_since_the_reactants": "Ru50–C79, Ru50–H81, Ru51–C79 and Ru55–H82 formed"}, {"state": "the path's end", "is": "a minimum", "energy_eV": -1.2, "lengths_Å": {"Pt65–C79": 3.64, "C79–Ru55": 2.29}, "stiff_vibrations_per_cm": [1313, 1327, 2747, 2792, 2842], "bonded_neighbours_Å": {"Ru55": "C79 2.29, 9 Ru at 2.57 to 2.75", "Pt65": "C87 2.03, C83 2.05, C70 2.27, C69 2.30, C71 2.30, C66 2.36, C67 2.39", "C79": "H80 1.11, H82 1.12, H81 1.12, Ru51 2.26, Ru50 2.28, Ru55 2.29"}, "bader_charges_e": {"Ru55": 0.07, "Pt65": 0.42, "C79": -0.44, "sum over the atoms from the gas": -0.33}, "moments_muB": {"cell": 0.92, "Ru55": 0.0, "Pt65": 0.43, "C79": 0.0}, "work_function_eV": 3.84, "dipole_e_Å": 0.74, "other_bonds_since_the_reactants": "Ru50–C79, Ru51–C79 and Ru54–H89 formed"}]}, "structures": {"about": "Positions in Å of the reacting groups and the atoms that hold them, with the vacuum along +z. The slab is periodic in its plane, so two bonded atoms may be printed a cell apart. The minima and saddles are r²SCAN+rVV10's.", "the path's start": "Ru50 -0.04 3.10 12.29; Ru51 -1.37 5.46 12.30; Ru54 2.70 3.10 12.33; Ru55 1.33 5.47 12.33; Pt65 2.71 4.65 16.32; C66 4.71 5.84 16.13; C67 3.75 6.72 16.71; C68 3.28 8.00 16.13; C69 3.34 6.15 17.95; C70 4.07 4.93 18.15; C71 4.91 4.74 17.02; H72 5.22 5.99 15.18; H73 4.01 8.80 16.31; H74 2.33 8.31 16.55; H75 3.17 7.93 15.04; H76 2.64 6.59 18.64; H77 3.99 4.27 19.00; H78 5.58 3.90 16.86; C79 1.24 5.39 15.09; H80 0.74 6.26 15.52; H81 0.50 4.64 14.81; H82 1.85 5.78 14.22; C83 1.18 3.56 17.19; H84 0.56 4.22 17.79; H85 1.62 2.79 17.82; H86 0.56 3.08 16.43; C87 2.87 3.05 15.04; H88 2.66 2.08 15.51; H89 2.08 3.17 14.26; H90 3.89 3.04 14.63", "the saddle": "Ru50 -0.01 3.13 12.32; Ru51 -1.36 5.46 12.33; Ru54 2.73 3.10 12.32; Ru55 1.33 5.45 12.31; Pt65 1.17 4.47 16.32; C66 2.08 6.59 16.72; C67 0.66 6.79 16.75; C68 -0.10 7.68 15.84; C69 0.12 5.96 17.77; C70 1.21 5.26 18.40; C71 2.42 5.67 17.75; H72 2.76 7.07 16.03; H73 0.04 8.73 16.11; H74 -1.17 7.47 15.84; H75 0.27 7.59 14.81; H76 -0.92 5.88 18.04; H77 1.14 4.59 19.24; H78 3.42 5.33 17.99; C79 0.13 4.62 14.04; H80 -0.74 5.14 14.48; H81 0.12 3.51 14.26; H82 1.13 5.16 14.21; C83 0.15 2.68 16.53; H84 -0.93 2.88 16.50; H85 0.41 2.22 17.48; H86 0.40 1.98 15.73; C87 2.62 3.35 15.38; H88 2.93 2.47 15.94; H89 2.18 2.96 14.42; H90 3.49 3.98 15.17", "the path's end": "Ru50 -0.03 3.14 12.33; Ru51 -1.33 5.45 12.33; Ru54 2.72 3.10 12.33; Ru55 1.31 5.45 12.32; Pt65 2.65 4.36 16.46; C66 3.69 6.44 16.07; C67 2.43 6.73 16.69; C68 1.34 7.56 16.12; C69 2.43 6.09 17.96; C70 3.70 5.45 18.15; C71 4.47 5.67 16.96; H72 3.99 6.76 15.08; H73 1.51 8.62 16.35; H74 0.37 7.28 16.51; H75 1.32 7.48 15.02; H76 1.63 6.11 18.68; H77 4.01 4.90 19.02; H78 5.47 5.31 16.78; C79 -0.03 4.68 14.01; H80 -0.90 5.20 14.47; H81 -0.06 3.64 14.42; H82 0.88 5.15 14.46; C83 1.19 3.03 17.01; H84 0.33 3.56 17.41; H85 1.59 2.37 17.79; H86 0.87 2.39 16.18; C87 3.15 3.01 15.02; H88 3.05 1.96 15.30; H89 2.34 3.21 14.25; H90 4.15 3.22 14.64"}, "notes_on_the_results": {"doubts": ["The path's start lies 0.55 eV above the adsorbed complex. No path up to it was converged, so a higher saddle may lie there. Or a much easier way may start from that complex.", "A lower electronic state turned up at the path's end, and was relaxed there. The path itself was followed in a higher one.", "Another proposed path, which might be lower, came to nothing in DFT. It reacted in another way first.", "One of the potential's lowest adsorbed complexes reacted as DFT relaxed it, by this step or another, so there may be a way with no barrier, or a deeper well before the saddle."]}, "run_times": ["search for the step's paths with the learned potential PET-MAD and D3(BJ) (90 atoms): 4,382 s on 16 vCPUs (AMD EPYC).", "first guesses at the step's saddles with the learned potential PET-MAD and D3(BJ) (90 atoms): 405 s on 16 vCPUs (Intel Xeon).", "searches for saddles and their ends with a learned potential, and not DFT, 3 runs (90 atoms): 18 to 145 s each on one shared H100.", "turning groups about their bonds, with no energies: 2 s on 4 vCPUs (Intel Xeon).", "relaxations with a learned potential, and not DFT, 2 runs (90 atoms): 36 to 59 s each on one shared H100.", "checks of the proposed structures with the learned potential PET-MAD and D3(BJ), 2 runs (90 atoms): 18 to 153 s each on 8 vCPUs (AMD EPYC, Intel Xeon).", "r²SCAN+rVV10 relaxation in our DFT code, with the learned potential PET-MAD choosing the steps, 9 runs (64 to 90 atoms): 115 to 1,300 s each on 16 vCPUs (AMD EPYC, Intel Xeon).", "r²SCAN+rVV10 single point in our DFT code, with a search for lower electronic states, 12 runs (64 to 90 atoms): 765 to 2,810 s each on 16 vCPUs (AMD EPYC, Intel Xeon, Intel Xeon 6975P-C).", "r²SCAN+rVV10 relaxation of a molecule in our DFT code, with the learned potential PET-MAD choosing the steps (26 atoms): 58 s on 8 vCPUs (AMD EPYC).", "r²SCAN+rVV10 single point of a molecule in our DFT code, with a search for lower electronic states (26 atoms): 50 s on 8 vCPUs (AMD EPYC).", "r²SCAN+rVV10 search for saddles and their ends in our DFT code, with the learned potential PET-MAD choosing the steps (90 atoms): 21,995 s on 16 vCPUs (Intel Xeon Platinum 8488C).", "r²SCAN+rVV10 relaxation in our DFT code, with the learned potential PET-MAD choosing the steps (90 atoms): 660 s on 32 vCPUs (Intel Xeon).", "r²SCAN+rVV10 single point in our DFT code, with a search for lower electronic states (90 atoms): 494 s on 32 vCPUs (AMD EPYC).", "search for the lowest product with the learned potential PET-MAD and D3(BJ) (90 atoms): 603 s on 16 vCPUs (AMD EPYC).", "rev-vdW-DF2 single point in our DFT code, with a search for lower electronic states, 2 runs (64 to 90 atoms): 404 to 654 s each on 16 vCPUs (AMD EPYC 9755, Intel Xeon).", "RPBE single point in our DFT code, with a search for lower electronic states, 2 runs (64 to 90 atoms): 375 to 859 s each on 16 vCPUs (Intel Xeon).", "rev-vdW-DF2 single point of a molecule in our DFT code, with a search for lower electronic states (26 atoms): 46 s on 8 vCPUs (AMD EPYC).", "RPBE single point of a molecule in our DFT code, with a search for lower electronic states (26 atoms): 22 s on 8 vCPUs (AMD EPYC).", "rev-vdW-DF2 single points on 3 structures in our DFT code, with a search for lower electronic states (90 atoms): 788 s on 32 vCPUs (AMD EPYC).", "RPBE single points on 3 structures in our DFT code, with a search for lower electronic states (90 atoms): 842 s on 32 vCPUs (Intel Xeon).", "r²SCAN+rVV10 force constants by finite differences in our DFT code, 3 runs (64 to 90 atoms): 284 to 1,400 s each on 16 vCPUs (AMD EPYC, Intel Xeon).", "r²SCAN+rVV10 force constants by finite differences in our DFT code (90 atoms): 2,134 s on 32 vCPUs (AMD EPYC).", "r²SCAN+rVV10 force constants by finite differences in our DFT code (26 atoms): 620 s on 8 vCPUs (AMD EPYC 9755)."]}